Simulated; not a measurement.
{"formula": "BiO(IO3)", "space_group": "Pca2_1", "property": "relaxed structure and ground state", "method": {"name": "PBE0", "program": "dft", "in_general": "The crystal is relaxed with density functional theory in a plane-wave PAW code, using PBE0, a hybrid functional with a quarter of exact exchange, with spin. DFT starts from a learned potential's guess (PET-MAD or PET-OMat) where that lies near the starting structure, and from the starting structure too where the guess goes far. A few collinear magnetic orders are tried wherever a moment survives, and the relaxation keeps the starting symmetry unless such an order lowers it. All this is at 0 K, for perfectly ordered crystals, without zero-point energy, spin–orbit coupling, a Hubbard U or long-range dispersion forces. Here r²SCAN relaxes each crystal first and searches its magnetic orders. PBE0 then relaxes it again on a coarser k-mesh, and its energy is corrected to the usual mesh by the change that r²SCAN shows between the two. In HSE06, where we tested it, that leaves an error of about 2 meV per atom in an insulator, and up to 20 in a metal. Where both functionals give a crystal no moments and a gap of over 0.15 eV, and r²SCAN shows that the coarser mesh displaces its structure, that is corrected in the same way.", "caveats": ["Here k is in the reciprocal axes of the conventional cell. PBE0 is meant for wide gaps. In our tests, those that it put under 5 eV were 0.5 eV too wide on average, though ZnO's and AgCl's were a little too narrow.", "Spin–orbit coupling, which is left out, may narrow this gap. In our tests on 266 insulators with bismuth, pooled over methods from PBE and r²SCAN to hybrids and G₀W₀, it took 0.45 eV off the gap in the median, and up to 1.7."]}, "values": {"volume_Å3_per_atom": 15.22, "density_g_per_cm3": 7.27, "formation_energy_eV_per_atom": -0.641, "band_gap_eV": 4.52, "least_direct_gap_eV": 4.79, "magnetic_order": "none"}, "structure": {"cell": {"a": 5.672, "b": 11.193, "c": 5.752}, "sites": [["Bi", "4a", 0.0282, 0.1092, 0], ["I", "4a", 0.0036, 0.3657, 0.4676], ["O", "4a", 0.1257, 0.2222, 0.3716], ["O", "4a", 0.1524, 0.7034, 0.2073], ["O", "4a", 0.2278, 0.0065, 0.722], ["O", "4a", 0.2498, 0.4307, 0.1214]], "relaxed_in": "PBE0", "starting_structure": "a measured one from the Crystallography Open Database", "before_relaxation": {"space_group": "Pca2_1", "cell": {"a": 5.658, "b": 11.039, "c": 5.748}, "sites": [["Bi", "4a", 0.0209, 0.1104, 0], ["I", "4a", 0.0023, 0.3671, 0.4755], ["O", "4a", 0.1206, 0.2196, 0.3801], ["O", "4a", 0.152, 0.7021, 0.2179], ["O", "4a", 0.2336, 0.0032, 0.7279], ["O", "4a", 0.2474, 0.4328, 0.1276]]}}, "measured": ["Measured at an unlisted temperature: a = 5.658 Å, b = 11.039 Å and c = 5.748 Å (Nguyen et al., Journal of the American Chemical Society, 2011; COD 4106584). The relaxed volume is 1.7% larger. In the measured cell, the relaxed fractional coordinates put every atom within 0.06 Å of its measured place."], "notes_on_the_results": {"notes": ["Relaxed BiO(IO₃): space group Pca2_1, 24 atoms in the primitive cell, 15.22 Å³ per atom, 7.27 g/cm³", "Neighbours: Bi has 7 O at 2.21 to 2.88 Å [1 more O at 3.22 Å]. I has 3 O (2 at 1.81 and 1 at 1.83 Å) [IO₃ trigonal pyramid]. O1 has 1 I at 1.83 Å and 2 Bi at 2.45 and 2.54 Å. O2 has 1 I at 1.81 Å and 1 Bi at 2.88 Å (I–O–Bi 126°). O3 has 4 Bi (3 at 2.21 to 2.33 and 1 at 2.67 Å). O4 has 1 I at 1.81 Å. The shortest Bi–Bi distance is 3.74 Å.", "The strongest bonds, judged by their lengths, form layers, and the shortest contact between those is I–O at 2.84 Å.", "Formation energy: −0.641 eV per atom, from rhombohedral Bi (space group R-3m), solid I₂ (space group Cmce) and O₂ molecules.", "Magnetism: no moments.", "r²SCAN had relaxed the crystal to 15.07 Å³ per atom.", "Band gap (PBE0): 4.52 eV, indirect, from a point near k = (0.44, 0.22, 0) to the zone-boundary point k = (0, 0.5, 0). The least direct gap is 4.79 eV, at a point near k = (0.06, 0.5, 0). Spin–orbit coupling, which is left out, may narrow this gap. In our tests on 266 insulators with bismuth, pooled over methods from PBE and r²SCAN to hybrids and G₀W₀, it took 0.45 eV off the gap in the median, and up to 1.7. On this structure r²SCAN's gap is 3.04 eV, and its least direct gap is 3.30 eV. Here k is in the reciprocal axes of the conventional cell. PBE0 is meant for wide gaps. In our tests, those that it put under 5 eV were 0.5 eV too wide on average, though ZnO's and AgCl's were a little too narrow."]}, "run_times": {"this_calculation": ["r²SCAN single point, 3 runs (24 atoms): from 13 s (18 k-points) to 35 s (100 k-points) on 4 vCPUs (AMD EPYC), summing to 78 s.", "r²SCAN relaxation, 2 runs (24 atoms): 18 s (24 k-points, 11 steps) and 19 s (100 k-points, 2 steps) on 16 vCPUs.", "PBE0 relaxation (24 atoms, 18 k-points, 10 steps): 1.8 min on 16 vCPUs (AMD EPYC).", "r²SCAN single point with band energies, 3 runs (24 atoms, 24 k-points): from 8 s (bands at 21 k-points) to 19 s (bands at 57 k-points) on 16 vCPUs (AMD EPYC), summing to 37 s.", "PBE0 single point with band energies (24 atoms, 18 k-points, bands at 4 k-points): 48 s on 16 vCPUs (AMD EPYC).", "Together these used 67 vCPU-minutes."]}}